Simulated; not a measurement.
{"formula": "Ac4Ir2S", "space_group": "R-3m", "property": "orbital make-up of the electronic states", "method": {"name": "r²SCAN+rVV10, with Löwdin's projections of the states", "program": "our DFT code", "known_error": "In our tests on 61 crystals, our DFT code and VASP agreed within 0.05 eV on a centre and 1 point on a share nine times in ten, but another choice of orbitals often changes a share by 10 to 60% of itself, and typically moves a centre by 0.1 eV, or by 0.3 for an early metal's d and 0.7 for a metal's p."}, "notes": ["Our DFT code projects the states on free atoms' orbitals, made orthogonal by Löwdin's method, and our own script averages over energy, so counts and shares are approximate.", "A shell's centre is the mean energy of the middle 80% of its filled states, over all its element's atoms, and its marks are the means around their 10% and 90% points. Its count includes its share of the bonds, so a formally empty shell has one too.", "Energies are from the Fermi level, and states are counted down to −12 eV, or −17 for Ac 6d and S 3p. A shell may have gaps between its marks, so its centre is a mean and needn't be a level. Weight in a distant band can pull a mark far out, and the centre too.", "Densities of states are of both spins, and are converged to about 5%, except beside narrow peaks and in dips. Those at the Fermi level are averaged over about 0.1 eV, so beside a steep edge they take in its tail.", "The rest of the states lies in shells that aren't named, such as most elements' outer s, or in no orbital, as between the atoms. Most metals' empty p shells aren't projected on, so their neighbours' counts and shares take in part of that weight.", "The d shell of Ac is wide enough to take in part of the neighbours' states, so its weight in the filled states and at the Fermi level can be too high.", "The f shell of Ac is empty in the free atom, so its count is mixed in from other states, and its weight in the filled states and at the Fermi level depends much on the projection.", "These states are calculated without spin–orbit coupling, which would split Ir 5d."], "caution": "The crystal's structure or ground state is in some doubt; see the notes after the results.", "values": {"filled_shells": {"Ac 6d": {"electrons_per_atom": 2.0, "centre_eV": -2.6, "lower_mark_eV": null, "upper_mark_eV": -0.5}, "Ac 5f": {"electrons_per_atom": 0.3, "centre_eV": -2.38, "lower_mark_eV": -3.7, "upper_mark_eV": -0.6}, "Ir 5d": {"electrons_per_atom": 8.0, "centre_eV": -2.45, "lower_mark_eV": -3.2, "upper_mark_eV": -2.0}, "S 3p": {"electrons_per_atom": 4.6, "centre_eV": -3.91, "lower_mark_eV": -4.6, "upper_mark_eV": -2.5}}, "states_at_the_fermi_level_per_eV_per_atom": 0.15, "mean_states_per_eV_per_atom_in_ranges_from_the_fermi_level": {"−1.5 to 0 eV": 0.38, "−0.3 to 0 eV": 0.29, "0 to 0.3 eV": 0.24, "0 to 1.5 eV": 0.89}, "shares_at_the_fermi_level_percent": {"Ac 6d": 67, "Ac 5f": 9, "Ir 5d": 4, "S 3p": 1, "the rest": 19}, "states_at_the_fermi_level_per_eV_per_atom_of_its_element": {"Ac 6d": 0.17, "Ac 5f": 0.023, "Ir 5d": 0.02, "S 3p": 0.012}}, "structure": {"cell": {"a": 4.328, "c": 42.174}, "sites": [["Ac", "6c", 0, 0, 0.1235], ["Ac", "6c", 0, 0, 0.2867], ["Ir", "6c", 0, 0, 0.421], ["S", "3a", 0, 0, 0]], "relaxed_in": "r²SCAN+rVV10", "starting_structure": "a calculated one from the Alexandria database"}, "ground_state": {"method": "r²SCAN+rVV10", "program": "our DFT code", "energy_above_hull_meV_per_atom": 0, "magnetic_order": "none"}, "notes_on_the_results": {"notes": ["Part of Ac 6d lies far down, among the s bands, which pull its lower mark down to −7.1 eV, so that isn't given as a value.", "Within 1.5 eV of the Fermi level the density of states, per eV and atom and averaged over about 0.1 eV, is highest (1.55) at +1.45 eV. Within 1.5 eV of the Fermi level it is lowest (0.054) at the lower end of that range.", "The remaining notes are on the crystal's structure and ground state.", "The ground state's bands, in r²SCAN+rVV10, touch or overlap only slightly, and that functional can close a real gap."]}, "run_times": {"this_property": ["Our DFT code, r²SCAN+rVV10 single point with density of states (7 atoms, 10×10×10 k-mesh, 18×18×18 k-mesh for the density of states): 2.6 min on 16 vCPUs (Intel Xeon)."]}}